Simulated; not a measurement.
{"formula": "ZrFe2GeC", "space_group": "Cmcm", "property": "Bader charges", "method": {"name": "r²SCAN, with Bader's analysis of the density", "program": "our DFT code", "known_error": "In our tests on over 100 crystals, our DFT code's and VASP's mean charges of an element differed by 0.01 e in the median, and by about 0.3 e at most, in perchlorates, where our DFT code's match a calculation with all the electrons."}, "notes": ["A Bader charge is not an oxidation state: in a salt it's usually smaller, and in an alloy it also counts how the atoms share the space.", "Our own script averages the atoms' charges, and gives any maximum of the density on a bond between two like atoms of a non-metal or metalloid to those atoms.", "Electrons between the atoms, as in an electride, count as an atom's unless the density has a maximum there.", "The remaining notes are on the crystal's structure and ground state.", "r²SCAN puts the magnetic metals Cr, Fe and Co too low in energy beside many of their compounds, so one that has been made can seem unstable, most of all where that element is among its competing phases.", "r²SCAN can give a metal moments that are too large, or that the real one lacks, and can choose the wrong order."], "structure": {"cell": {"a": 3.44, "b": 10.885, "c": 7.023}, "sites": [["Zr", "4c", 0, 0.4656, 0.25], ["Fe", "8f", 0, 0.1617, 0.0527], ["Ge", "4c", 0, 0.7408, 0.25], ["C", "4a", 0, 0, 0]], "relaxed_in": "r²SCAN", "starting_structure": "a calculated one from the Alexandria database"}, "values": {"mean_charges_e": {"Zr": 1.87, "Fe": 0.26, "Ge": -0.75, "C": -1.63}, "mean_basin_volumes_Å3": {"Zr": 13.2, "Fe": 11.6, "Ge": 16.8, "C": 12.6}}, "ground_state": {"method": "r²SCAN", "program": "our DFT code", "energy_above_hull_meV_per_atom": 131, "magnetic_order": "antiferromagnetic"}, "run_times": {"this_property": ["Our DFT code, r²SCAN single point with Bader charges (20 atoms, 336 k-points, spin-polarised): 63 s on 16 vCPUs (AMD EPYC)."]}}